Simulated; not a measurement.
{"series": "Oxygen vacancies in amorphous In–Sn–Zn oxide (In:Sn:Zn = 1:1:1)", "what_changes": "the site, named by the metals about the O that was taken out", "about": "These values are gathered from the members' own records, and the series may have further members that aren't given here. A pair of members is compared in the methods that have both. The methods disagree on it if two put it in opposite orders, each by more than any stated margin, and it's otherwise too close to tell if one is within that margin. Signs are counted likewise. A percentage is null where the mean size is within the margin. Agreement between methods doesn't show that they're right.", "quantities": [{"quantity": "the level (+2/0) from the conduction edge, in eV", "methods_and_checks": ["Plane-wave PAW DFT, in periodic amorphous cells of 52 to 72 metal atoms that a learned potential quenched and r²SCAN relaxed. r²SCAN found the structures, and the hybrids are single points there. DD-PBE0 has 1/ε∞ of exact exchange, and HISS is a double range-separated hybrid. \"HSE06, relaxed\" is no single point, but has each structure converged again in HSE06. At each charge DFT relaxed starting structures about the site, and for a full shell that stayed there a learned potential proposed more. The lowest form at the site was taken, which needn't be the lowest in the cell. Where hops were searched, it then settled, step by step, into any lower minimum that it reaches with its electrons kept, either over less than 0.2 eV or, if that minimum is no hop away, by a way no higher than its lowest hop. Values are for the settled form unless they say otherwise. A vacancy lies at that O site of the perfect film which is left over when all O are matched to those by the least movement, so it can move while trapped electrons stay on some of the same metals. An ionised one often settles at another site, and its main level then includes that move. Annealing, which wasn't done, would let an ionised one find lower sites and the glass close up further about it, and so raise its levels. Where no other start held two electrons, some moved metals or an O by 1 to 3 Å to make room for them, and how fast such a form arises is unknown. A formation energy has the Fermi level at the conduction edge, counts O from ½O₂ and H from ½H₂ at rest, and has Kumagai and Oba's correction for a charge's images. A level (q/q′) is the Fermi level at which those charges tie. Levels are counted from the same method's conduction edge in the perfect cell, with its atoms at rest, so a negative one is in the gap and a positive one in the band. A site that has no such form, as one that traps nothing, has no value. A random sample of defects was repeated, across some tens of amorphous oxides of In or Sn with various other cations. From each method's conduction edge, 136 levels lay on average 0.53 eV higher in r²SCAN than in the RPA with G₀W₀'s edge, and 0.38 higher in HSE06 (20 and 14% of G₀W₀'s gap). DD-PBE0's and HISS's differed from the RPA's by 2 and 4% of it (root mean squares), though their gaps are 19 and 23% wider. None of those was a one-electron level, or that of a hydroxyl's own search. Shallow forms may ionise in a larger cell. Nothing that this method gives for defects in this film has been checked against measurements. Against six measured amorphous oxides with Sn or Mg, HSE06's gaps were on average 31% too narrow, and HISS's and DD-PBE0's 12 and 15% off (root mean squares). What follows is of the same method in oxides of In, Ga and Zn alone. We found no measured thermodynamic level or formation energy of this defect in an amorphous film, so those and their trends with composition are unchecked. In crystalline ZnO, each method makes the vacancy deep, with no stable +1 charge, as is observed. Its filled level's depth there was 32% (1.0 eV) less than its absorption peak's energy in HSE06, which misses our bar of 0.8 eV, and 9 to 11% less in DD-PBE0 and HISS. With no bar set, 53 neutral vacancies' filled levels in amorphous InGaZnO₄ were compared with the mean optical depths of states in two sorts of transistor, which were put down to vacancies only by comparison with DFT. On average HSE06's were 17 and 31% too shallow, DD-PBE0's 36 and 13% too deep, and HISS's within 15%. HSE06's gap of amorphous InGaZnO₄ is 21% under measured ones, and DD-PBE0's and HISS's are 8 to 9% over."], "members": [{"member": "cell 1, site 113 (Sn3)", "note": "Its defect led to a lower form of the cell. Its trapped form is shallow in r²SCAN.", "r²SCAN": 0.66, "HSE06": 0.6, "DD-PBE0": 0.28, "HISS": 0.37, "HSE06, relaxed": 0.55}, {"member": "cell 1, site 119 (InSn2Zn)", "note": "Its defect led to a lower form of the cell.", "r²SCAN": 0.05, "HSE06": -0.11, "DD-PBE0": -0.44, "HISS": -0.37, "HSE06, relaxed": -0.17}, {"member": "cell 1, site 133 (In2SnZn)", "r²SCAN": 0.29, "HSE06": 0.16, "DD-PBE0": -0.17, "HISS": -0.16, "HSE06, relaxed": 0.14}, {"member": "cell 1, site 87 (InSn3)", "note": "Its trapped form is shallow in r²SCAN.", "r²SCAN": 0.6, "HSE06": 0.41, "DD-PBE0": 0.1, "HISS": 0.09}, {"member": "cell 2, site 104 (In2Sn)", "r²SCAN": 0.87, "HSE06": 0.7, "DD-PBE0": 0.37, "HISS": 0.42, "HSE06, relaxed": 0.66}, {"member": "cell 2, site 106 (In2Sn2)", "note": "Its defect led to a lower form of the cell. Its trapped form is shallow in r²SCAN.", "r²SCAN": 0.52, "HSE06": 0.31, "DD-PBE0": -0.01, "HISS": -0.01, "HSE06, relaxed": 0.26}, {"member": "cell 2, site 137 (In2SnZn)", "r²SCAN": 0.21, "HSE06": 0.0, "DD-PBE0": -0.33, "HISS": -0.38, "HSE06, relaxed": -0.04}, {"member": "cell 2, site 61 (Sn2Zn)", "r²SCAN": 1.05, "HSE06": 0.95, "DD-PBE0": 0.63, "HISS": 0.74, "HSE06, relaxed": 0.9}, {"member": "cell 3, site 120 (InSnZn2)", "note": "Its trapped form is shallow in r²SCAN.", "r²SCAN": 0.75, "HSE06": 0.58, "DD-PBE0": 0.27, "HISS": 0.27, "HSE06, relaxed": 0.55}, {"member": "cell 3, site 128 (In3Zn)", "note": "It traps nothing in r²SCAN."}, {"member": "cell 3, site 132 (InSn2)", "r²SCAN": 0.65, "HSE06": 0.53, "DD-PBE0": 0.21, "HISS": 0.28, "HSE06, relaxed": 0.49}, {"member": "cell 3, site 62 (SnZn2)", "note": "Its defect led to a lower form of the cell. Its trapped form is shallow in r²SCAN.", "r²SCAN": 0.75, "HSE06": 0.57, "DD-PBE0": 0.25, "HISS": 0.19, "HSE06, relaxed": 0.52}, {"member": "cell 4, site 146 (In3Sn)", "note": "Its trapped form is shallow in r²SCAN.", "r²SCAN": 0.78, "HSE06": 0.62, "DD-PBE0": 0.31, "HISS": 0.38}, {"member": "cell 4, site 62 (Sn3Zn)", "r²SCAN": 0.99, "HSE06": 0.95, "DD-PBE0": 0.64, "HISS": 0.81, "HSE06, relaxed": 0.9}, {"member": "cell 4, site 68 (In2Zn)", "r²SCAN": 0.58, "HSE06": 0.4, "DD-PBE0": 0.08, "HISS": 0.01, "HSE06, relaxed": 0.37}, {"member": "cell 4, site 90 (InSn2)", "r²SCAN": 0.81, "HSE06": 0.66, "DD-PBE0": 0.33, "HISS": 0.27, "HSE06, relaxed": 0.64}, {"member": "cell 5, site 117 (Sn2Zn2)", "note": "Its trapped form is shallow in r²SCAN.", "r²SCAN": 0.08, "HSE06": -0.08, "DD-PBE0": -0.4, "HISS": -0.38, "HSE06, relaxed": -0.12}, {"member": "cell 5, site 131 (InSn2)", "note": "Its trapped form is shallow in r²SCAN.", "r²SCAN": 0.68, "HSE06": 0.59, "DD-PBE0": 0.29, "HISS": 0.41}, {"member": "cell 5, site 149 (InSn2)", "HSE06": -0.6, "DD-PBE0": -0.94, "HISS": -1.05, "HSE06, relaxed": -0.64}, {"member": "cell 5, site 89 (InSn2)", "note": "Its trapped form is shallow in r²SCAN.", "r²SCAN": 0.99, "HSE06": 0.84, "DD-PBE0": 0.52, "HISS": 0.55, "HSE06, relaxed": 0.79}, {"member": "cell 6, site 109 (In2Sn)", "r²SCAN": -0.05, "HSE06": -0.22, "DD-PBE0": -0.54, "HISS": -0.57, "HSE06, relaxed": -0.26}, {"member": "cell 6, site 113 (In3Sn)", "note": "Its trapped form is shallow in r²SCAN.", "r²SCAN": 0.89, "HSE06": 0.75, "DD-PBE0": 0.44, "HISS": 0.58, "HSE06, relaxed": 0.68}, {"member": "cell 6, site 124 (InSnZn)", "note": "Its trapped form is shallow in r²SCAN.", "r²SCAN": 0.84, "HSE06": 0.6, "DD-PBE0": 0.27, "HISS": 0.19, "HSE06, relaxed": 0.56}, {"member": "cell 6, site 88 (In3)", "r²SCAN": 0.76, "HSE06": 0.58, "DD-PBE0": 0.25, "HISS": 0.25, "HSE06, relaxed": 0.51}]}, {"quantity": "the level (+2/0) from the conduction edge once each charge has made the most downhill of its lowest few hops, if any, in eV", "methods_and_checks": ["Plane-wave PAW DFT, in periodic amorphous cells of 52 to 72 metal atoms that a learned potential quenched and r²SCAN relaxed. r²SCAN found the structures, and the hybrids are single points there. DD-PBE0 has 1/ε∞ of exact exchange, and HISS is a double range-separated hybrid. \"HSE06, relaxed\" is no single point, but has each structure converged again in HSE06. At each charge DFT relaxed starting structures about the site, and for a full shell that stayed there a learned potential proposed more. The lowest form at the site was taken, which needn't be the lowest in the cell. Where hops were searched, it then settled, step by step, into any lower minimum that it reaches with its electrons kept, either over less than 0.2 eV or, if that minimum is no hop away, by a way no higher than its lowest hop. Values are for the settled form unless they say otherwise. A vacancy lies at that O site of the perfect film which is left over when all O are matched to those by the least movement, so it can move while trapped electrons stay on some of the same metals. An ionised one often settles at another site, and its main level then includes that move. Annealing, which wasn't done, would let an ionised one find lower sites and the glass close up further about it, and so raise its levels. Where no other start held two electrons, some moved metals or an O by 1 to 3 Å to make room for them, and how fast such a form arises is unknown. A formation energy has the Fermi level at the conduction edge, counts O from ½O₂ and H from ½H₂ at rest, and has Kumagai and Oba's correction for a charge's images. A level (q/q′) is the Fermi level at which those charges tie. Levels are counted from the same method's conduction edge in the perfect cell, with its atoms at rest, so a negative one is in the gap and a positive one in the band. A site that has no such form, as one that traps nothing, has no value. A random sample of defects was repeated, across some tens of amorphous oxides of In or Sn with various other cations. From each method's conduction edge, 136 levels lay on average 0.53 eV higher in r²SCAN than in the RPA with G₀W₀'s edge, and 0.38 higher in HSE06 (20 and 14% of G₀W₀'s gap). DD-PBE0's and HISS's differed from the RPA's by 2 and 4% of it (root mean squares), though their gaps are 19 and 23% wider. None of those was a one-electron level, or that of a hydroxyl's own search. Shallow forms may ionise in a larger cell. Nothing that this method gives for defects in this film has been checked against measurements. Against six measured amorphous oxides with Sn or Mg, HSE06's gaps were on average 31% too narrow, and HISS's and DD-PBE0's 12 and 15% off (root mean squares). What follows is of the same method in oxides of In, Ga and Zn alone. We found no measured thermodynamic level or formation energy of this defect in an amorphous film, so those and their trends with composition are unchecked. In crystalline ZnO, each method makes the vacancy deep, with no stable +1 charge, as is observed. Its filled level's depth there was 32% (1.0 eV) less than its absorption peak's energy in HSE06, which misses our bar of 0.8 eV, and 9 to 11% less in DD-PBE0 and HISS. With no bar set, 53 neutral vacancies' filled levels in amorphous InGaZnO₄ were compared with the mean optical depths of states in two sorts of transistor, which were put down to vacancies only by comparison with DFT. On average HSE06's were 17 and 31% too shallow, DD-PBE0's 36 and 13% too deep, and HISS's within 15%. HSE06's gap of amorphous InGaZnO₄ is 21% under measured ones, and DD-PBE0's and HISS's are 8 to 9% over."], "members": [{"member": "cell 1, site 113 (Sn3)", "note": "Its defect led to a lower form of the cell. Its trapped form is shallow in r²SCAN.", "r²SCAN": 0.8, "HSE06": 0.69, "DD-PBE0": 0.37, "HISS": 0.44, "HSE06, relaxed": 0.65}, {"member": "cell 1, site 119 (InSn2Zn)", "note": "Its defect led to a lower form of the cell.", "r²SCAN": 0.58, "HSE06": 0.4, "DD-PBE0": 0.08, "HISS": 0.06}, {"member": "cell 1, site 133 (In2SnZn)", "r²SCAN": 0.48, "HSE06": 0.27, "DD-PBE0": -0.06, "HISS": -0.14, "HSE06, relaxed": 0.23}, {"member": "cell 1, site 87 (InSn3)", "note": "Its trapped form is shallow in r²SCAN.", "r²SCAN": 0.97, "HSE06": 0.81, "DD-PBE0": 0.49, "HISS": 0.42, "HSE06, relaxed": 0.75}, {"member": "cell 2, site 104 (In2Sn)", "r²SCAN": 0.87, "HSE06": 0.7, "DD-PBE0": 0.37, "HISS": 0.42, "HSE06, relaxed": 0.66}, {"member": "cell 2, site 106 (In2Sn2)", "note": "Its defect led to a lower form of the cell. Its trapped form is shallow in r²SCAN.", "r²SCAN": 0.71, "HSE06": 0.47, "DD-PBE0": 0.15, "HISS": 0.14, "HSE06, relaxed": 0.42}, {"member": "cell 2, site 137 (In2SnZn)", "r²SCAN": 0.02, "HSE06": -0.23, "DD-PBE0": -0.57, "HISS": -0.71, "HSE06, relaxed": -0.27}, {"member": "cell 2, site 61 (Sn2Zn)", "r²SCAN": 1.05, "HSE06": 0.95, "DD-PBE0": 0.63, "HISS": 0.74, "HSE06, relaxed": 0.9}, {"member": "cell 3, site 120 (InSnZn2)", "note": "Its trapped form is shallow in r²SCAN.", "r²SCAN": 1.02, "HSE06": 0.92, "DD-PBE0": 0.61, "HISS": 0.73, "HSE06, relaxed": 0.88}, {"member": "cell 3, site 132 (InSn2)", "r²SCAN": 0.73, "HSE06": 0.57, "DD-PBE0": 0.26, "HISS": 0.3, "HSE06, relaxed": 0.54}, {"member": "cell 3, site 62 (SnZn2)", "note": "Its defect led to a lower form of the cell. Its trapped form is shallow in r²SCAN.", "r²SCAN": 0.65, "HSE06": 0.51, "DD-PBE0": 0.19, "HISS": 0.2, "HSE06, relaxed": 0.46}, {"member": "cell 4, site 146 (In3Sn)", "note": "Its trapped form is shallow in r²SCAN.", "r²SCAN": 0.78, "HSE06": 0.62, "DD-PBE0": 0.31, "HISS": 0.38}, {"member": "cell 4, site 62 (Sn3Zn)", "r²SCAN": 1.24, "HSE06": 1.03, "DD-PBE0": 0.71, "HISS": 0.67, "HSE06, relaxed": 0.98}, {"member": "cell 4, site 68 (In2Zn)", "r²SCAN": 0.58, "HSE06": 0.4, "DD-PBE0": 0.08, "HISS": 0.01, "HSE06, relaxed": 0.37}, {"member": "cell 4, site 90 (InSn2)", "r²SCAN": 0.81, "HSE06": 0.66, "DD-PBE0": 0.33, "HISS": 0.27, "HSE06, relaxed": 0.64}, {"member": "cell 5, site 117 (Sn2Zn2)", "note": "Its trapped form is shallow in r²SCAN.", "r²SCAN": 0.29, "HSE06": 0.06, "DD-PBE0": -0.27, "HSE06, relaxed": 0.02}, {"member": "cell 5, site 131 (InSn2)", "note": "Its trapped form is shallow in r²SCAN.", "r²SCAN": 0.97, "HSE06": 0.85, "DD-PBE0": 0.55, "HISS": 0.66}, {"member": "cell 5, site 149 (InSn2)", "r²SCAN": 0.22, "HSE06": 0.08, "DD-PBE0": -0.25, "HISS": -0.25, "HSE06, relaxed": 0.05}, {"member": "cell 5, site 89 (InSn2)", "note": "Its trapped form is shallow in r²SCAN.", "HSE06": 0.92, "DD-PBE0": 0.6, "HISS": 0.62, "HSE06, relaxed": 0.87}, {"member": "cell 6, site 109 (In2Sn)", "r²SCAN": 0.25, "HSE06": 0.03, "DD-PBE0": -0.3, "HISS": -0.34, "HSE06, relaxed": -0.02}, {"member": "cell 6, site 113 (In3Sn)", "note": "Its trapped form is shallow in r²SCAN.", "r²SCAN": 0.89, "HSE06": 0.75, "DD-PBE0": 0.44, "HISS": 0.58, "HSE06, relaxed": 0.68}, {"member": "cell 6, site 124 (InSnZn)", "note": "Its trapped form is shallow in r²SCAN.", "r²SCAN": 0.96, "HSE06": 0.78, "DD-PBE0": 0.45, "HISS": 0.42, "HSE06, relaxed": 0.73}, {"member": "cell 6, site 88 (In3)", "r²SCAN": 0.82, "HSE06": 0.66, "DD-PBE0": 0.33, "HISS": 0.35, "HSE06, relaxed": 0.59}]}, {"quantity": "the level (+2/0) from the conduction edge with both charges at the chosen site, before any settling elsewhere, in eV", "methods_and_checks": ["Plane-wave PAW DFT, in periodic amorphous cells of 52 to 72 metal atoms that a learned potential quenched and r²SCAN relaxed. r²SCAN found the structures, and the hybrids are single points there. DD-PBE0 has 1/ε∞ of exact exchange, and HISS is a double range-separated hybrid. \"HSE06, relaxed\" is no single point, but has each structure converged again in HSE06. At each charge DFT relaxed starting structures about the site, and for a full shell that stayed there a learned potential proposed more. The lowest form at the site was taken, which needn't be the lowest in the cell. Where hops were searched, it then settled, step by step, into any lower minimum that it reaches with its electrons kept, either over less than 0.2 eV or, if that minimum is no hop away, by a way no higher than its lowest hop. Values are for the settled form unless they say otherwise. A vacancy lies at that O site of the perfect film which is left over when all O are matched to those by the least movement, so it can move while trapped electrons stay on some of the same metals. An ionised one often settles at another site, and its main level then includes that move. Annealing, which wasn't done, would let an ionised one find lower sites and the glass close up further about it, and so raise its levels. Where no other start held two electrons, some moved metals or an O by 1 to 3 Å to make room for them, and how fast such a form arises is unknown. A formation energy has the Fermi level at the conduction edge, counts O from ½O₂ and H from ½H₂ at rest, and has Kumagai and Oba's correction for a charge's images. A level (q/q′) is the Fermi level at which those charges tie. Levels are counted from the same method's conduction edge in the perfect cell, with its atoms at rest, so a negative one is in the gap and a positive one in the band. A site that has no such form, as one that traps nothing, has no value. A random sample of defects was repeated, across some tens of amorphous oxides of In or Sn with various other cations. From each method's conduction edge, 136 levels lay on average 0.53 eV higher in r²SCAN than in the RPA with G₀W₀'s edge, and 0.38 higher in HSE06 (20 and 14% of G₀W₀'s gap). DD-PBE0's and HISS's differed from the RPA's by 2 and 4% of it (root mean squares), though their gaps are 19 and 23% wider. None of those was a one-electron level, or that of a hydroxyl's own search. Shallow forms may ionise in a larger cell. Nothing that this method gives for defects in this film has been checked against measurements. Against six measured amorphous oxides with Sn or Mg, HSE06's gaps were on average 31% too narrow, and HISS's and DD-PBE0's 12 and 15% off (root mean squares). What follows is of the same method in oxides of In, Ga and Zn alone. We found no measured thermodynamic level or formation energy of this defect in an amorphous film, so those and their trends with composition are unchecked. In crystalline ZnO, each method makes the vacancy deep, with no stable +1 charge, as is observed. Its filled level's depth there was 32% (1.0 eV) less than its absorption peak's energy in HSE06, which misses our bar of 0.8 eV, and 9 to 11% less in DD-PBE0 and HISS. With no bar set, 53 neutral vacancies' filled levels in amorphous InGaZnO₄ were compared with the mean optical depths of states in two sorts of transistor, which were put down to vacancies only by comparison with DFT. On average HSE06's were 17 and 31% too shallow, DD-PBE0's 36 and 13% too deep, and HISS's within 15%. HSE06's gap of amorphous InGaZnO₄ is 21% under measured ones, and DD-PBE0's and HISS's are 8 to 9% over."], "members": [{"member": "cell 1, site 113 (Sn3)", "note": "Its defect led to a lower form of the cell. Its trapped form is shallow in r²SCAN.", "r²SCAN": 0.13, "HSE06": 0.05, "DD-PBE0": -0.27, "HISS": -0.17, "HSE06, relaxed": 0.01}, {"member": "cell 1, site 119 (InSn2Zn)", "note": "Its defect led to a lower form of the cell.", "r²SCAN": 0.05, "HSE06": -0.11, "DD-PBE0": -0.44, "HISS": -0.37, "HSE06, relaxed": -0.17}, {"member": "cell 1, site 133 (In2SnZn)", "r²SCAN": 0.29, "HSE06": 0.16, "DD-PBE0": -0.17, "HISS": -0.16, "HSE06, relaxed": 0.14}, {"member": "cell 1, site 87 (InSn3)", "note": "Its trapped form is shallow in r²SCAN.", "r²SCAN": 0.39, "HSE06": 0.27, "DD-PBE0": -0.05, "HISS": 0.01, "HSE06, relaxed": 0.2}, {"member": "cell 2, site 104 (In2Sn)", "r²SCAN": 0.3, "HSE06": 0.19, "DD-PBE0": -0.13, "HISS": -0.05, "HSE06, relaxed": 0.15}, {"member": "cell 2, site 106 (In2Sn2)", "note": "Its defect led to a lower form of the cell. Its trapped form is shallow in r²SCAN.", "r²SCAN": 0.43, "HSE06": 0.19, "DD-PBE0": -0.13, "HISS": -0.15, "HSE06, relaxed": 0.13}, {"member": "cell 2, site 137 (In2SnZn)", "r²SCAN": 0.21, "HSE06": 0.0, "DD-PBE0": -0.33, "HISS": -0.38, "HSE06, relaxed": -0.04}, {"member": "cell 2, site 61 (Sn2Zn)", "r²SCAN": 0.23, "HSE06": 0.04, "DD-PBE0": -0.28, "HISS": -0.32, "HSE06, relaxed": -0.01}, {"member": "cell 3, site 120 (InSnZn2)", "note": "Its trapped form is shallow in r²SCAN.", "r²SCAN": 0.72, "HSE06": 0.51, "DD-PBE0": 0.19, "HISS": 0.16, "HSE06, relaxed": 0.47}, {"member": "cell 3, site 132 (InSn2)", "r²SCAN": -0.11, "HSE06": -0.24, "DD-PBE0": -0.56, "HISS": -0.54, "HSE06, relaxed": -0.27}, {"member": "cell 3, site 62 (SnZn2)", "note": "Its defect led to a lower form of the cell. Its trapped form is shallow in r²SCAN.", "r²SCAN": 0.14, "HSE06": -0.06, "DD-PBE0": -0.39, "HISS": -0.46, "HSE06, relaxed": -0.11}, {"member": "cell 4, site 146 (In3Sn)", "note": "Its trapped form is shallow in r²SCAN.", "r²SCAN": 0.61, "HSE06": 0.44, "DD-PBE0": 0.13, "HISS": 0.18}, {"member": "cell 4, site 62 (Sn3Zn)", "r²SCAN": 0.07, "HSE06": -0.16, "DD-PBE0": -0.49, "HISS": -0.6}, {"member": "cell 4, site 68 (In2Zn)", "r²SCAN": 0.25, "HSE06": 0.08, "DD-PBE0": -0.24, "HISS": -0.27, "HSE06, relaxed": 0.04}, {"member": "cell 4, site 90 (InSn2)", "r²SCAN": 0.5, "HSE06": 0.37, "DD-PBE0": 0.05, "HISS": 0.11, "HSE06, relaxed": 0.31}, {"member": "cell 5, site 117 (Sn2Zn2)", "note": "Its trapped form is shallow in r²SCAN.", "r²SCAN": 0.08, "HSE06": -0.08, "DD-PBE0": -0.4, "HISS": -0.38, "HSE06, relaxed": -0.12}, {"member": "cell 5, site 131 (InSn2)", "note": "Its trapped form is shallow in r²SCAN.", "r²SCAN": 0.68, "HSE06": 0.59, "DD-PBE0": 0.29, "HISS": 0.41}, {"member": "cell 5, site 149 (InSn2)", "HSE06": -0.6, "DD-PBE0": -0.94, "HISS": -1.05, "HSE06, relaxed": -0.64}, {"member": "cell 5, site 89 (InSn2)", "note": "Its trapped form is shallow in r²SCAN.", "r²SCAN": 0.99, "HSE06": 0.84, "DD-PBE0": 0.52, "HISS": 0.55, "HSE06, relaxed": 0.79}, {"member": "cell 6, site 109 (In2Sn)", "r²SCAN": -0.05, "HSE06": -0.22, "DD-PBE0": -0.54, "HISS": -0.57, "HSE06, relaxed": -0.26}, {"member": "cell 6, site 113 (In3Sn)", "note": "Its trapped form is shallow in r²SCAN.", "r²SCAN": 0.38, "HSE06": 0.27, "DD-PBE0": -0.05, "HISS": 0.08, "HSE06, relaxed": 0.22}, {"member": "cell 6, site 124 (InSnZn)", "note": "Its trapped form is shallow in r²SCAN.", "r²SCAN": 0.84, "HSE06": 0.6, "DD-PBE0": 0.27, "HISS": 0.19, "HSE06, relaxed": 0.56}, {"member": "cell 6, site 88 (In3)", "r²SCAN": -0.05, "HSE06": -0.23, "DD-PBE0": -0.56, "HISS": -0.55, "HSE06, relaxed": -0.3}]}, {"quantity": "the formation energy at charge +2, in eV", "methods_and_checks": ["Plane-wave PAW DFT, in periodic amorphous cells of 52 to 72 metal atoms that a learned potential quenched and r²SCAN relaxed. r²SCAN found the structures, and the hybrids are single points there. DD-PBE0 has 1/ε∞ of exact exchange, and HISS is a double range-separated hybrid. \"HSE06, relaxed\" is no single point, but has each structure converged again in HSE06. At each charge DFT relaxed starting structures about the site, and for a full shell that stayed there a learned potential proposed more. The lowest form at the site was taken, which needn't be the lowest in the cell. Where hops were searched, it then settled, step by step, into any lower minimum that it reaches with its electrons kept, either over less than 0.2 eV or, if that minimum is no hop away, by a way no higher than its lowest hop. Values are for the settled form unless they say otherwise. A vacancy lies at that O site of the perfect film which is left over when all O are matched to those by the least movement, so it can move while trapped electrons stay on some of the same metals. An ionised one often settles at another site, and its main level then includes that move. Annealing, which wasn't done, would let an ionised one find lower sites and the glass close up further about it, and so raise its levels. Where no other start held two electrons, some moved metals or an O by 1 to 3 Å to make room for them, and how fast such a form arises is unknown. A formation energy has the Fermi level at the conduction edge, counts O from ½O₂ and H from ½H₂ at rest, and has Kumagai and Oba's correction for a charge's images. A level (q/q′) is the Fermi level at which those charges tie. Levels are counted from the same method's conduction edge in the perfect cell, with its atoms at rest, so a negative one is in the gap and a positive one in the band. A site that has no such form, as one that traps nothing, has no value. A random sample of defects was repeated, across some tens of amorphous oxides of In or Sn with various other cations. From each method's conduction edge, 136 levels lay on average 0.53 eV higher in r²SCAN than in the RPA with G₀W₀'s edge, and 0.38 higher in HSE06 (20 and 14% of G₀W₀'s gap). DD-PBE0's and HISS's differed from the RPA's by 2 and 4% of it (root mean squares), though their gaps are 19 and 23% wider. None of those was a one-electron level, or that of a hydroxyl's own search. Shallow forms may ionise in a larger cell. Nothing that this method gives for defects in this film has been checked against measurements. Against six measured amorphous oxides with Sn or Mg, HSE06's gaps were on average 31% too narrow, and HISS's and DD-PBE0's 12 and 15% off (root mean squares). What follows is of the same method in oxides of In, Ga and Zn alone. We found no measured thermodynamic level or formation energy of this defect in an amorphous film, so those and their trends with composition are unchecked. In crystalline ZnO, each method makes the vacancy deep, with no stable +1 charge, as is observed. Its filled level's depth there was 32% (1.0 eV) less than its absorption peak's energy in HSE06, which misses our bar of 0.8 eV, and 9 to 11% less in DD-PBE0 and HISS. With no bar set, 53 neutral vacancies' filled levels in amorphous InGaZnO₄ were compared with the mean optical depths of states in two sorts of transistor, which were put down to vacancies only by comparison with DFT. On average HSE06's were 17 and 31% too shallow, DD-PBE0's 36 and 13% too deep, and HISS's within 15%. HSE06's gap of amorphous InGaZnO₄ is 21% under measured ones, and DD-PBE0's and HISS's are 8 to 9% over."], "members": [{"member": "cell 1, site 113 (Sn3)", "note": "Its own metals are SnZn2. Its defect led to a lower form of the cell.", "r²SCAN": 2.11, "HSE06": 2.1, "DD-PBE0": 2.77, "HISS": 3.13, "HSE06, relaxed": 2.19}, {"member": "cell 1, site 119 (InSn2Zn)", "note": "Its defect led to a lower form of the cell.", "r²SCAN": 3.15, "HSE06": 3.27, "DD-PBE0": 3.94, "HISS": 4.22, "HSE06, relaxed": 3.38}, {"member": "cell 1, site 133 (In2SnZn)", "r²SCAN": 3.22, "HSE06": 3.27, "DD-PBE0": 3.94, "HISS": 4.31, "HSE06, relaxed": 3.31}, {"member": "cell 1, site 87 (InSn3)", "note": "Its own metals are In2Sn.", "r²SCAN": 2.65, "HSE06": 2.83, "DD-PBE0": 3.51, "HISS": 4.02}, {"member": "cell 2, site 104 (In2Sn)", "note": "Its own metals are InSnZn.", "r²SCAN": 1.16, "HSE06": 1.34, "DD-PBE0": 2.0, "HISS": 2.36, "HSE06, relaxed": 1.42}, {"member": "cell 2, site 106 (In2Sn2)", "note": "Its own metals are In2Sn. Its defect led to a lower form of the cell.", "r²SCAN": 2.54, "HSE06": 2.61, "DD-PBE0": 3.28, "HISS": 3.63, "HSE06, relaxed": 2.68}, {"member": "cell 2, site 137 (In2SnZn)", "r²SCAN": 3.06, "HSE06": 3.3, "DD-PBE0": 3.98, "HISS": 4.49, "HSE06, relaxed": 3.36}, {"member": "cell 2, site 61 (Sn2Zn)", "note": "Its own metals are In2Zn2.", "r²SCAN": 1.34, "HSE06": 1.42, "DD-PBE0": 2.09, "HISS": 2.39, "HSE06, relaxed": 1.53}, {"member": "cell 3, site 120 (InSnZn2)", "note": "Its own metals are InSn2.", "r²SCAN": 2.38, "HSE06": 2.46, "DD-PBE0": 3.14, "HISS": 3.56, "HSE06, relaxed": 2.49}, {"member": "cell 3, site 128 (In3Zn)", "r²SCAN": 1.84, "HSE06": 1.89, "DD-PBE0": 2.56, "HISS": 2.9, "HSE06, relaxed": 1.96}, {"member": "cell 3, site 132 (InSn2)", "note": "Its own metals are Sn2Zn.", "r²SCAN": 2.14, "HSE06": 2.23, "DD-PBE0": 2.91, "HISS": 3.32, "HSE06, relaxed": 2.31}, {"member": "cell 3, site 62 (SnZn2)", "note": "Its own metals are In2Zn. Its defect led to a lower form of the cell.", "r²SCAN": 2.05, "HSE06": 2.2, "DD-PBE0": 2.87, "HISS": 3.28, "HSE06, relaxed": 2.29}, {"member": "cell 4, site 146 (In3Sn)", "note": "Its own metals are InZn3.", "r²SCAN": 1.64, "HSE06": 1.75, "DD-PBE0": 2.42, "HISS": 2.8, "HSE06, relaxed": 1.87}, {"member": "cell 4, site 62 (Sn3Zn)", "note": "Its own metals are InSn2.", "r²SCAN": 1.91, "HSE06": 1.73, "DD-PBE0": 2.4, "HISS": 2.49, "HSE06, relaxed": 1.84}, {"member": "cell 4, site 68 (In2Zn)", "note": "Its own metals are InSn2.", "r²SCAN": 2.06, "HSE06": 2.27, "DD-PBE0": 2.95, "HISS": 3.57, "HSE06, relaxed": 2.31}, {"member": "cell 4, site 90 (InSn2)", "note": "Its own metals are Sn2Zn.", "r²SCAN": 1.4, "HSE06": 1.52, "DD-PBE0": 2.19, "HISS": 2.71, "HSE06, relaxed": 1.57}, {"member": "cell 5, site 117 (Sn2Zn2)", "r²SCAN": 4.07, "HSE06": 4.19, "DD-PBE0": 4.88, "HISS": 5.26, "HSE06, relaxed": 4.26}, {"member": "cell 5, site 131 (InSn2)", "r²SCAN": 2.66, "HSE06": 2.75, "DD-PBE0": 3.44, "HISS": 3.82}, {"member": "cell 5, site 149 (InSn2)", "r²SCAN": 3.73, "HSE06": 4.0, "DD-PBE0": 4.7, "HISS": 5.29, "HSE06, relaxed": 4.09}, {"member": "cell 5, site 89 (InSn2)", "r²SCAN": 2.23, "HSE06": 2.36, "DD-PBE0": 3.04, "HISS": 3.43, "HSE06, relaxed": 2.45}, {"member": "cell 6, site 109 (In2Sn)", "r²SCAN": 3.26, "HSE06": 3.39, "DD-PBE0": 4.08, "HISS": 4.61, "HSE06, relaxed": 3.49}, {"member": "cell 6, site 113 (In3Sn)", "note": "Its own metals are In2SnZn.", "r²SCAN": 2.09, "HSE06": 2.27, "DD-PBE0": 2.94, "HISS": 3.34, "HSE06, relaxed": 2.41}, {"member": "cell 6, site 124 (InSnZn)", "r²SCAN": 1.77, "HSE06": 2.05, "DD-PBE0": 2.72, "HISS": 3.23, "HSE06, relaxed": 2.13}, {"member": "cell 6, site 88 (In3)", "note": "Its own metals are Sn2Zn.", "r²SCAN": 1.65, "HSE06": 1.83, "DD-PBE0": 2.52, "HISS": 2.97, "HSE06, relaxed": 1.96}], "agreement": {"margin": 0.05, "all methods": {"on_each_member's_sign": {"agree": 24, "disagree": 0}, "on_each_pair's_order": {"agree": 244, "disagree": 15, "too_close_to_tell": 17}}, "HSE06 against r²SCAN": {"on_each_member's_sign": {"agree": 24, "disagree": 0}, "on_each_pair's_order": {"agree": 254, "disagree": 5, "too_close_to_tell": 17}, "mean_difference": 0.122, "mean_absolute_difference_as_percent_of_the_mean_size": 5.9, "mean_absolute_difference_in_changes_between_members_as_percent_of_their_mean_size": 11.8}, "DD-PBE0 against r²SCAN": {"on_each_member's_sign": {"agree": 24, "disagree": 0}, "on_each_pair's_order": {"agree": 253, "disagree": 5, "too_close_to_tell": 18}, "mean_difference": 0.798, "mean_absolute_difference_as_percent_of_the_mean_size": 34.1, "mean_absolute_difference_in_changes_between_members_as_percent_of_their_mean_size": 12.3}, "HISS against r²SCAN": {"on_each_member's_sign": {"agree": 24, "disagree": 0}, "on_each_pair's_order": {"agree": 248, "disagree": 13, "too_close_to_tell": 15}, "mean_difference": 1.21, "mean_absolute_difference_as_percent_of_the_mean_size": 51.7, "mean_absolute_difference_in_changes_between_members_as_percent_of_their_mean_size": 24.9}, "HSE06, relaxed against r²SCAN": {"on_each_member's_sign": {"agree": 22, "disagree": 0}, "on_each_pair's_order": {"agree": 207, "disagree": 6, "too_close_to_tell": 18}, "mean_difference": 0.205, "mean_absolute_difference_as_percent_of_the_mean_size": 9.1, "mean_absolute_difference_in_changes_between_members_as_percent_of_their_mean_size": 12.8}}}, {"quantity": "the formation energy at charge 0, in eV", "methods_and_checks": ["Plane-wave PAW DFT, in periodic amorphous cells of 52 to 72 metal atoms that a learned potential quenched and r²SCAN relaxed. r²SCAN found the structures, and the hybrids are single points there. DD-PBE0 has 1/ε∞ of exact exchange, and HISS is a double range-separated hybrid. \"HSE06, relaxed\" is no single point, but has each structure converged again in HSE06. At each charge DFT relaxed starting structures about the site, and for a full shell that stayed there a learned potential proposed more. The lowest form at the site was taken, which needn't be the lowest in the cell. Where hops were searched, it then settled, step by step, into any lower minimum that it reaches with its electrons kept, either over less than 0.2 eV or, if that minimum is no hop away, by a way no higher than its lowest hop. Values are for the settled form unless they say otherwise. A vacancy lies at that O site of the perfect film which is left over when all O are matched to those by the least movement, so it can move while trapped electrons stay on some of the same metals. An ionised one often settles at another site, and its main level then includes that move. Annealing, which wasn't done, would let an ionised one find lower sites and the glass close up further about it, and so raise its levels. Where no other start held two electrons, some moved metals or an O by 1 to 3 Å to make room for them, and how fast such a form arises is unknown. A formation energy has the Fermi level at the conduction edge, counts O from ½O₂ and H from ½H₂ at rest, and has Kumagai and Oba's correction for a charge's images. A level (q/q′) is the Fermi level at which those charges tie. Levels are counted from the same method's conduction edge in the perfect cell, with its atoms at rest, so a negative one is in the gap and a positive one in the band. A site that has no such form, as one that traps nothing, has no value. A random sample of defects was repeated, across some tens of amorphous oxides of In or Sn with various other cations. From each method's conduction edge, 136 levels lay on average 0.53 eV higher in r²SCAN than in the RPA with G₀W₀'s edge, and 0.38 higher in HSE06 (20 and 14% of G₀W₀'s gap). DD-PBE0's and HISS's differed from the RPA's by 2 and 4% of it (root mean squares), though their gaps are 19 and 23% wider. None of those was a one-electron level, or that of a hydroxyl's own search. Shallow forms may ionise in a larger cell. Nothing that this method gives for defects in this film has been checked against measurements. Against six measured amorphous oxides with Sn or Mg, HSE06's gaps were on average 31% too narrow, and HISS's and DD-PBE0's 12 and 15% off (root mean squares). What follows is of the same method in oxides of In, Ga and Zn alone. We found no measured thermodynamic level or formation energy of this defect in an amorphous film, so those and their trends with composition are unchecked. In crystalline ZnO, each method makes the vacancy deep, with no stable +1 charge, as is observed. Its filled level's depth there was 32% (1.0 eV) less than its absorption peak's energy in HSE06, which misses our bar of 0.8 eV, and 9 to 11% less in DD-PBE0 and HISS. With no bar set, 53 neutral vacancies' filled levels in amorphous InGaZnO₄ were compared with the mean optical depths of states in two sorts of transistor, which were put down to vacancies only by comparison with DFT. On average HSE06's were 17 and 31% too shallow, DD-PBE0's 36 and 13% too deep, and HISS's within 15%. HSE06's gap of amorphous InGaZnO₄ is 21% under measured ones, and DD-PBE0's and HISS's are 8 to 9% over."], "members": [{"member": "cell 1, site 113 (Sn3)", "note": "Its defect led to a lower form of the cell. Its trapped form is shallow in r²SCAN.", "r²SCAN": 3.44, "HSE06": 3.29, "DD-PBE0": 3.33, "HISS": 3.87, "HSE06, relaxed": 3.29}, {"member": "cell 1, site 119 (InSn2Zn)", "note": "Its defect led to a lower form of the cell.", "r²SCAN": 3.26, "HSE06": 3.04, "DD-PBE0": 3.07, "HISS": 3.47, "HSE06, relaxed": 3.04}, {"member": "cell 1, site 133 (In2SnZn)", "r²SCAN": 3.8, "HSE06": 3.59, "DD-PBE0": 3.61, "HISS": 3.99, "HSE06, relaxed": 3.59}, {"member": "cell 1, site 87 (InSn3)", "note": "Its trapped form is shallow in r²SCAN.", "r²SCAN": 3.85, "HSE06": 3.65, "DD-PBE0": 3.7, "HISS": 4.2, "HSE06, relaxed": 3.63}, {"member": "cell 2, site 104 (In2Sn)", "r²SCAN": 2.91, "HSE06": 2.73, "DD-PBE0": 2.75, "HISS": 3.2, "HSE06, relaxed": 2.74}, {"member": "cell 2, site 106 (In2Sn2)", "note": "Its defect led to a lower form of the cell. Its trapped form is shallow in r²SCAN.", "r²SCAN": 3.59, "HSE06": 3.22, "DD-PBE0": 3.25, "HISS": 3.61, "HSE06, relaxed": 3.19}, {"member": "cell 2, site 137 (In2SnZn)", "r²SCAN": 3.48, "HSE06": 3.3, "DD-PBE0": 3.32, "HISS": 3.74, "HSE06, relaxed": 3.29}, {"member": "cell 2, site 61 (Sn2Zn)", "r²SCAN": 3.45, "HSE06": 3.32, "DD-PBE0": 3.36, "HISS": 3.86, "HSE06, relaxed": 3.32}, {"member": "cell 3, site 120 (InSnZn2)", "note": "Its trapped form is shallow in r²SCAN.", "r²SCAN": 3.87, "HSE06": 3.63, "DD-PBE0": 3.68, "HISS": 4.1, "HSE06, relaxed": 3.6}, {"member": "cell 3, site 132 (InSn2)", "r²SCAN": 3.45, "HSE06": 3.29, "DD-PBE0": 3.33, "HISS": 3.88, "HSE06, relaxed": 3.29}, {"member": "cell 3, site 62 (SnZn2)", "note": "Its defect led to a lower form of the cell. Its trapped form is shallow in r²SCAN.", "r²SCAN": 3.55, "HSE06": 3.35, "DD-PBE0": 3.36, "HISS": 3.67, "HSE06, relaxed": 3.34}, {"member": "cell 4, site 146 (In3Sn)", "note": "Its trapped form is shallow in r²SCAN.", "r²SCAN": 3.21, "HSE06": 2.99, "DD-PBE0": 3.04, "HISS": 3.56}, {"member": "cell 4, site 62 (Sn3Zn)", "r²SCAN": 3.89, "HSE06": 3.64, "DD-PBE0": 3.68, "HISS": 4.11, "HSE06, relaxed": 3.64}, {"member": "cell 4, site 68 (In2Zn)", "r²SCAN": 3.21, "HSE06": 3.07, "DD-PBE0": 3.11, "HISS": 3.59, "HSE06, relaxed": 3.06}, {"member": "cell 4, site 90 (InSn2)", "r²SCAN": 3.03, "HSE06": 2.83, "DD-PBE0": 2.86, "HISS": 3.24, "HSE06, relaxed": 2.84}, {"member": "cell 5, site 117 (Sn2Zn2)", "note": "Its trapped form is shallow in r²SCAN.", "r²SCAN": 4.24, "HSE06": 4.03, "DD-PBE0": 4.07, "HISS": 4.49, "HSE06, relaxed": 4.03}, {"member": "cell 5, site 131 (InSn2)", "note": "Its trapped form is shallow in r²SCAN.", "r²SCAN": 4.02, "HSE06": 3.94, "DD-PBE0": 4.02, "HISS": 4.64, "HSE06, relaxed": 3.91}, {"member": "cell 5, site 149 (InSn2)", "r²SCAN": 3.0, "HSE06": 2.8, "DD-PBE0": 2.82, "HISS": 3.2, "HSE06, relaxed": 2.8}, {"member": "cell 5, site 89 (InSn2)", "note": "Its trapped form is shallow in r²SCAN.", "r²SCAN": 4.2, "HSE06": 4.04, "DD-PBE0": 4.08, "HISS": 4.54, "HSE06, relaxed": 4.03}, {"member": "cell 6, site 109 (In2Sn)", "r²SCAN": 3.16, "HSE06": 2.96, "DD-PBE0": 2.99, "HISS": 3.48, "HSE06, relaxed": 2.97}, {"member": "cell 6, site 113 (In3Sn)", "note": "Its trapped form is shallow in r²SCAN.", "r²SCAN": 3.87, "HSE06": 3.77, "DD-PBE0": 3.83, "HISS": 4.5, "HSE06, relaxed": 3.77}, {"member": "cell 6, site 124 (InSnZn)", "note": "Its trapped form is shallow in r²SCAN.", "r²SCAN": 3.45, "HSE06": 3.24, "DD-PBE0": 3.27, "HISS": 3.61, "HSE06, relaxed": 3.25}, {"member": "cell 6, site 88 (In3)", "r²SCAN": 3.17, "HSE06": 3.0, "DD-PBE0": 3.02, "HISS": 3.46, "HSE06, relaxed": 2.98}], "agreement": {"margin": 0.05, "all methods": {"on_each_member's_sign": {"agree": 23, "disagree": 0}, "on_each_pair's_order": {"agree": 202, "disagree": 11, "too_close_to_tell": 40}}, "HSE06 against r²SCAN": {"on_each_member's_sign": {"agree": 23, "disagree": 0}, "on_each_pair's_order": {"agree": 215, "disagree": 4, "too_close_to_tell": 34}, "mean_difference": -0.19, "mean_absolute_difference_as_percent_of_the_mean_size": 5.4, "mean_absolute_difference_in_changes_between_members_as_percent_of_their_mean_size": 13.5}, "DD-PBE0 against r²SCAN": {"on_each_member's_sign": {"agree": 23, "disagree": 0}, "on_each_pair's_order": {"agree": 214, "disagree": 4, "too_close_to_tell": 35}, "mean_difference": -0.154, "mean_absolute_difference_as_percent_of_the_mean_size": 4.4, "mean_absolute_difference_in_changes_between_members_as_percent_of_their_mean_size": 15.2}, "HISS against r²SCAN": {"on_each_member's_sign": {"agree": 23, "disagree": 0}, "on_each_pair's_order": {"agree": 204, "disagree": 10, "too_close_to_tell": 39}, "mean_difference": 0.3, "mean_absolute_difference_as_percent_of_the_mean_size": 8.5, "mean_absolute_difference_in_changes_between_members_as_percent_of_their_mean_size": 36.0}, "HSE06, relaxed against r²SCAN": {"on_each_member's_sign": {"agree": 22, "disagree": 0}, "on_each_pair's_order": {"agree": 196, "disagree": 5, "too_close_to_tell": 30}, "mean_difference": -0.195, "mean_absolute_difference_as_percent_of_the_mean_size": 5.5, "mean_absolute_difference_in_changes_between_members_as_percent_of_their_mean_size": 14.1}}}, {"quantity": "the barrier of the lowest hop found at charge +2 (the vacancy moves), in eV", "methods_and_checks": ["Plane-wave PAW DFT, in periodic amorphous cells of 52 to 72 metal atoms that a learned potential quenched and r²SCAN relaxed. r²SCAN found the structures, and the hybrids are single points there. DD-PBE0 has 1/ε∞ of exact exchange, and HISS is a double range-separated hybrid. \"HSE06, relaxed\" is no single point, but has each structure converged again in HSE06. At each charge DFT relaxed starting structures about the site, and for a full shell that stayed there a learned potential proposed more. The lowest form at the site was taken, which needn't be the lowest in the cell. Where hops were searched, it then settled, step by step, into any lower minimum that it reaches with its electrons kept, either over less than 0.2 eV or, if that minimum is no hop away, by a way no higher than its lowest hop. Values are for the settled form unless they say otherwise. A vacancy lies at that O site of the perfect film which is left over when all O are matched to those by the least movement, so it can move while trapped electrons stay on some of the same metals. An ionised one often settles at another site, and its main level then includes that move. Annealing, which wasn't done, would let an ionised one find lower sites and the glass close up further about it, and so raise its levels. Where no other start held two electrons, some moved metals or an O by 1 to 3 Å to make room for them, and how fast such a form arises is unknown. A hop moves an O or H by over 1.5 Å to another site, or changes what an H is bonded to. It keeps any trapped electrons at every minimum and saddle on its way, and in r²SCAN has a barrier back of at least 0.15 eV. Its barrier is r²SCAN's highest saddle over the start, with no zero-point energy or correction for images. Where it has several, those within 0.1 eV of that one were tested too, and some lower ones, as where its prefactor is large. Its rate adds the waiting time over any of them that lengthens the wait by a quarter or more in some method. An untested one may still be the slowest. A rate is along that one way, and counts no time in any minimum but the start. A hop's end may fall further. A single hop may be undone, so these aren't the activation energies of diffusion. A hop is a site's lowest of its sort in r²SCAN, even where the defect would sooner ionise. A site has no value where none of that sort was converged, and may have none where its search suggests a lower one, so those that have one needn't be typical. Nor has it one in a method in which the hop is shallow, with a filled level at its start or a counted saddle over the conduction edge or within 0.3 eV of it. A random sample of defects was repeated, across some tens of amorphous oxides of In or Sn with various other cations. Against the RPA at the same structures, 227 barriers differed by 14% of their mean in r²SCAN, 8% in HSE06, 7% in DD-PBE0 and 18% in HISS (root mean squares). On average r²SCAN's were 7% lower, and HISS's 7% higher. The following tests are of the same methods in amorphous In–Ga–Zn oxides, and not in this film. Converged again in cells eight times as large, in r²SCAN at the lower cutoff, 61 barriers moved by 0.10 eV (root mean square; 12% of their mean), and most where the defect rearranges the film widely. Nine more had saddles whose filled level lay over r²SCAN's conduction edge or within 0.3 eV of it, and at least four of those ionised. Even with their electrons kept at the defect, the nine fell by 25% on average (17% in HSE06 at those structures), and two by over 75%. Nothing that this method gives for defects in this film has been checked against measurements. Against six measured amorphous oxides with Sn or Mg, HSE06's gaps were on average 31% too narrow, and HISS's and DD-PBE0's 12 and 15% off (root mean squares). What follows is of the same method in oxides of In, Ga and Zn alone. We found no measured barrier or rate that is known to be this defect's, so these values are unchecked. Models of films' anneals and transistors' drift that were built on like calculations have missed their tests against measurements."], "members": [{"member": "cell 1, site 113 (Sn3)", "note": "Its own metals are SnZn2. Its defect led to a lower form of the cell.", "r²SCAN": 0.34, "HSE06": 0.32, "DD-PBE0": 0.33, "HSE06, relaxed": 0.31}, {"member": "cell 1, site 119 (InSn2Zn)", "note": "Its defect led to a lower form of the cell.", "r²SCAN": 0.22, "HSE06": 0.27, "DD-PBE0": 0.27, "HISS": 0.38, "HSE06, relaxed": 0.27}, {"member": "cell 1, site 133 (In2SnZn)", "r²SCAN": 0.35, "HSE06": 0.39, "DD-PBE0": 0.4, "HISS": 0.5, "HSE06, relaxed": 0.42}, {"member": "cell 1, site 87 (InSn3)", "note": "Its own metals are In2Sn.", "r²SCAN": 0.57, "HSE06": 0.48, "DD-PBE0": 0.48, "HISS": 0.42}, {"member": "cell 2, site 104 (In2Sn)", "note": "Its own metals are InSnZn.", "r²SCAN": 1.3, "HSE06": 1.36, "DD-PBE0": 1.36, "HISS": 1.45, "HSE06, relaxed": 1.37}, {"member": "cell 2, site 106 (In2Sn2)", "note": "Its own metals are In2Sn. Its defect led to a lower form of the cell.", "r²SCAN": 0.37, "HSE06": 0.5, "DD-PBE0": 0.51, "HISS": 0.67, "HSE06, relaxed": 0.5}, {"member": "cell 2, site 137 (In2SnZn)", "r²SCAN": 0.38, "HSE06": 0.37, "DD-PBE0": 0.38, "HISS": 0.42, "HSE06, relaxed": 0.4}, {"member": "cell 2, site 61 (Sn2Zn)", "note": "Its own metals are In2Zn2.", "r²SCAN": 1.23, "HSE06": 1.27, "DD-PBE0": 1.28, "HISS": 1.41, "HSE06, relaxed": 1.26}, {"member": "cell 3, site 120 (InSnZn2)", "note": "Its own metals are InSn2.", "r²SCAN": 0.34, "HSE06": 0.42, "DD-PBE0": 0.43, "HISS": 0.56, "HSE06, relaxed": 0.4}, {"member": "cell 3, site 128 (In3Zn)", "r²SCAN": 0.43, "HSE06": 0.52, "DD-PBE0": 0.52, "HISS": 0.63, "HSE06, relaxed": 0.51}, {"member": "cell 3, site 132 (InSn2)", "note": "Its own metals are Sn2Zn.", "r²SCAN": 0.73, "HSE06": 0.81, "DD-PBE0": 0.81, "HISS": 1.01, "HSE06, relaxed": 0.8}, {"member": "cell 3, site 62 (SnZn2)", "note": "Its own metals are In2Zn. Its defect led to a lower form of the cell.", "r²SCAN": 0.65, "HSE06": 0.67, "DD-PBE0": 0.67, "HISS": 0.77, "HSE06, relaxed": 0.61}, {"member": "cell 4, site 146 (In3Sn)", "note": "Its own metals are InZn3.", "r²SCAN": 0.53, "HSE06": 0.53, "DD-PBE0": 0.53, "HISS": 0.56, "HSE06, relaxed": 0.53}, {"member": "cell 4, site 62 (Sn3Zn)", "note": "Its own metals are InSn2.", "r²SCAN": 0.78, "HSE06": 0.91, "DD-PBE0": 0.92, "HSE06, relaxed": 0.91}, {"member": "cell 4, site 68 (In2Zn)", "note": "Its own metals are InSn2.", "r²SCAN": 0.78, "HSE06": 0.5, "DD-PBE0": 0.49, "HISS": 0.2, "HSE06, relaxed": 0.53}, {"member": "cell 4, site 90 (InSn2)", "note": "Its own metals are Sn2Zn.", "r²SCAN": 0.79, "HSE06": 0.84, "DD-PBE0": 0.84, "HISS": 0.84, "HSE06, relaxed": 0.86}, {"member": "cell 5, site 117 (Sn2Zn2)", "r²SCAN": 0.3, "HSE06": 0.41, "DD-PBE0": 0.42, "HISS": 0.55, "HSE06, relaxed": 0.43}, {"member": "cell 5, site 131 (InSn2)", "r²SCAN": 0.23, "HSE06": 0.24, "DD-PBE0": 0.24, "HISS": 0.28}, {"member": "cell 5, site 149 (InSn2)", "r²SCAN": 0.26, "HSE06": 0.19, "DD-PBE0": 0.19, "HISS": 0.18, "HSE06, relaxed": 0.19}, {"member": "cell 5, site 89 (InSn2)", "r²SCAN": 0.31, "HSE06": 0.33, "DD-PBE0": 0.33, "HISS": 0.38, "HSE06, relaxed": 0.33}, {"member": "cell 6, site 109 (In2Sn)", "r²SCAN": 0.22, "HSE06": 0.23, "DD-PBE0": 0.23, "HISS": 0.24, "HSE06, relaxed": 0.23}, {"member": "cell 6, site 113 (In3Sn)", "note": "Its own metals are In2SnZn.", "r²SCAN": 0.93, "HSE06": 0.96, "DD-PBE0": 0.96, "HISS": 1.01, "HSE06, relaxed": 0.94}, {"member": "cell 6, site 124 (InSnZn)", "r²SCAN": 0.61, "HSE06": 0.6, "DD-PBE0": 0.6, "HISS": 0.63, "HSE06, relaxed": 0.62}, {"member": "cell 6, site 88 (In3)", "note": "Its own metals are Sn2Zn.", "r²SCAN": 0.74, "HSE06": 0.76, "DD-PBE0": 0.76, "HISS": 0.81, "HSE06, relaxed": 0.75}]}, {"quantity": "the barrier of the lowest hop found at charge 0 (the vacancy moves), in eV", "methods_and_checks": ["Plane-wave PAW DFT, in periodic amorphous cells of 52 to 72 metal atoms that a learned potential quenched and r²SCAN relaxed. r²SCAN found the structures, and the hybrids are single points there. DD-PBE0 has 1/ε∞ of exact exchange, and HISS is a double range-separated hybrid. \"HSE06, relaxed\" is no single point, but has each structure converged again in HSE06. At each charge DFT relaxed starting structures about the site, and for a full shell that stayed there a learned potential proposed more. The lowest form at the site was taken, which needn't be the lowest in the cell. Where hops were searched, it then settled, step by step, into any lower minimum that it reaches with its electrons kept, either over less than 0.2 eV or, if that minimum is no hop away, by a way no higher than its lowest hop. Values are for the settled form unless they say otherwise. A vacancy lies at that O site of the perfect film which is left over when all O are matched to those by the least movement, so it can move while trapped electrons stay on some of the same metals. An ionised one often settles at another site, and its main level then includes that move. Annealing, which wasn't done, would let an ionised one find lower sites and the glass close up further about it, and so raise its levels. Where no other start held two electrons, some moved metals or an O by 1 to 3 Å to make room for them, and how fast such a form arises is unknown. A hop moves an O or H by over 1.5 Å to another site, or changes what an H is bonded to. It keeps any trapped electrons at every minimum and saddle on its way, and in r²SCAN has a barrier back of at least 0.15 eV. Its barrier is r²SCAN's highest saddle over the start, with no zero-point energy or correction for images. Where it has several, those within 0.1 eV of that one were tested too, and some lower ones, as where its prefactor is large. Its rate adds the waiting time over any of them that lengthens the wait by a quarter or more in some method. An untested one may still be the slowest. A rate is along that one way, and counts no time in any minimum but the start. A hop's end may fall further. A single hop may be undone, so these aren't the activation energies of diffusion. A hop is a site's lowest of its sort in r²SCAN, even where the defect would sooner ionise. A site has no value where none of that sort was converged, and may have none where its search suggests a lower one, so those that have one needn't be typical. Nor has it one in a method in which the hop is shallow, with a filled level at its start or a counted saddle over the conduction edge or within 0.3 eV of it. A random sample of defects was repeated, across some tens of amorphous oxides of In or Sn with various other cations. Against the RPA at the same structures, 227 barriers differed by 14% of their mean in r²SCAN, 8% in HSE06, 7% in DD-PBE0 and 18% in HISS (root mean squares). On average r²SCAN's were 7% lower, and HISS's 7% higher. The following tests are of the same methods in amorphous In–Ga–Zn oxides, and not in this film. Converged again in cells eight times as large, in r²SCAN at the lower cutoff, 61 barriers moved by 0.10 eV (root mean square; 12% of their mean), and most where the defect rearranges the film widely. Nine more had saddles whose filled level lay over r²SCAN's conduction edge or within 0.3 eV of it, and at least four of those ionised. Even with their electrons kept at the defect, the nine fell by 25% on average (17% in HSE06 at those structures), and two by over 75%. Nothing that this method gives for defects in this film has been checked against measurements. Against six measured amorphous oxides with Sn or Mg, HSE06's gaps were on average 31% too narrow, and HISS's and DD-PBE0's 12 and 15% off (root mean squares). What follows is of the same method in oxides of In, Ga and Zn alone. We found no measured barrier or rate that is known to be this defect's, so these values are unchecked. Models of films' anneals and transistors' drift that were built on like calculations have missed their tests against measurements."], "members": [{"member": "cell 2, site 104 (In2Sn)", "note": "In r²SCAN it would probably ionise first.", "HSE06": 1.49, "DD-PBE0": 1.54, "HISS": 1.79, "HSE06, relaxed": 1.49}, {"member": "cell 2, site 106 (In2Sn2)", "note": "Its defect led to a lower form of the cell. In r²SCAN it would probably ionise first.", "HSE06": 1.31, "DD-PBE0": 1.33, "HISS": 1.45, "HSE06, relaxed": 1.38}, {"member": "cell 2, site 137 (In2SnZn)", "note": "In r²SCAN it would probably ionise first.", "r²SCAN": 0.64, "HSE06": 0.71, "DD-PBE0": 0.72, "HISS": 0.86, "HSE06, relaxed": 0.7}, {"member": "cell 2, site 61 (Sn2Zn)", "note": "In r²SCAN it would probably ionise first.", "r²SCAN": 1.31, "HSE06": 1.36, "DD-PBE0": 1.37, "HISS": 1.49, "HSE06, relaxed": 1.36}, {"member": "cell 3, site 62 (SnZn2)", "note": "Its defect led to a lower form of the cell. In r²SCAN it would probably ionise first.", "HSE06": 0.58, "DD-PBE0": 0.59, "HISS": 0.63, "HSE06, relaxed": 0.57}, {"member": "cell 4, site 68 (In2Zn)", "note": "In r²SCAN it would probably ionise first.", "DD-PBE0": 2.51}, {"member": "cell 4, site 90 (InSn2)", "note": "In r²SCAN it would probably ionise first.", "HSE06": 2.95, "DD-PBE0": 2.97, "HISS": 3.27}, {"member": "cell 5, site 117 (Sn2Zn2)", "DD-PBE0": 0.86}, {"member": "cell 5, site 149 (InSn2)", "note": "In r²SCAN it would probably ionise first.", "r²SCAN": 1.94, "HSE06": 2.2, "DD-PBE0": 2.27, "HISS": 2.78, "HSE06, relaxed": 2.2}, {"member": "cell 6, site 109 (In2Sn)", "note": "In r²SCAN it would probably ionise first.", "DD-PBE0": 1.87, "HISS": 2.18}, {"member": "cell 6, site 88 (In3)", "note": "In r²SCAN it would probably ionise first.", "DD-PBE0": 1.47, "HISS": 1.83}], "agreement": {"margin": 0.05, "all methods": {"on_each_member's_sign": {"agree": 9, "disagree": 0}, "on_each_pair's_order": {"agree": 34, "disagree": 0, "too_close_to_tell": 2}}, "HISS against DD-PBE0": {"on_each_member's_sign": {"agree": 9, "disagree": 0}, "on_each_pair's_order": {"agree": 34, "disagree": 0, "too_close_to_tell": 2}, "mean_difference": 0.239, "mean_absolute_difference_as_percent_of_the_mean_size": 15.2, "mean_absolute_difference_in_changes_between_members_as_percent_of_their_mean_size": 20.4}, "HSE06 against DD-PBE0": {"on_each_member's_sign": {"agree": 7, "disagree": 0}, "on_each_pair's_order": {"agree": 20, "disagree": 0, "too_close_to_tell": 1}, "mean_difference": -0.0271, "mean_absolute_difference_as_percent_of_the_mean_size": 1.8, "mean_absolute_difference_in_changes_between_members_as_percent_of_their_mean_size": 2.6}, "HSE06, relaxed against DD-PBE0": {"on_each_member's_sign": {"agree": 6, "disagree": 0}, "on_each_pair's_order": {"agree": 14, "disagree": 0, "too_close_to_tell": 1}, "mean_difference": -0.02, "mean_absolute_difference_as_percent_of_the_mean_size": 2.8, "mean_absolute_difference_in_changes_between_members_as_percent_of_their_mean_size": 6.6}, "r²SCAN against DD-PBE0": {"on_each_member's_sign": {"agree": 3, "disagree": 0}, "on_each_pair's_order": {"agree": 3, "disagree": 0}, "mean_difference": -0.157, "mean_absolute_difference_as_percent_of_the_mean_size": 10.8, "mean_absolute_difference_in_changes_between_members_as_percent_of_their_mean_size": 17.4}}}]}